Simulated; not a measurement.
{"formula": "FeGeOTe", "space_group": "P2_12_12_1", "property": "Bader charges", "method": {"name": "r²SCAN, with Bader's analysis of the density", "program": "our DFT code", "known_error": "In our tests on over 100 crystals, our DFT code's and VASP's mean charges of an element differed by 0.01 e in the median, and by about 0.3 e at most, in perchlorates, where our DFT code's match a calculation with all the electrons."}, "notes": ["A Bader charge is not an oxidation state: in a salt it's usually smaller, and in an alloy it also counts how the atoms share the space.", "Our own script averages the atoms' charges, and gives any maximum of the density on a bond between two like atoms of a non-metal or metalloid to those atoms.", "The values leave out spin–orbit coupling.", "The remaining notes are on the crystal's structure and ground state.", "r²SCAN can choose the wrong magnetic order, or give one to a crystal that really has none."], "caution": "The crystal's structure or ground state is in some doubt; see the notes after the results.", "structure": {"cell": {"a": 5.89, "b": 6.709, "c": 8.374}, "sites": [["Fe", "4a", 0.0305, 0.1964, 0.0041], ["Ge", "4a", 0.0632, 0.6468, 1.026], ["O", "4a", 0.2375, 0.4178, 1.0142], ["Te", "4a", 0.255, 0.0178, 0.749]], "relaxed_in": "r²SCAN", "starting_structure": "a calculated one from the Open Quantum Materials Database"}, "values": {"mean_charges_e": {"Fe": 1.11, "Ge": 0.81, "O": -1.28, "Te": -0.64}, "mean_basin_volumes_Å3": {"Fe": 12.6, "Ge": 19.8, "O": 14.8, "Te": 35.6}}, "ground_state": {"method": "r²SCAN", "program": "our DFT code", "energy_above_hull_meV_per_atom": 229, "magnetic_order": "antiferromagnetic"}, "notes_on_the_results": {"notes": ["The remaining notes are on the crystal's structure and ground state.", "Without a U, the gap in r²SCAN of a compound with moments on an open d shell can be several times too narrow."]}, "run_times": {"this_property": ["Our DFT code, r²SCAN single point with Bader charges (16 atoms, 120 k-points, spin-polarised): 1.7 min on 16 vCPUs (AMD EPYC)."]}}